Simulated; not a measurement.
{"formula": "Ni2ZrAl", "space_group": "Fm-3m", "property": "an error bar on a formation energy", "method": {"name": "BEEF-vdW's ensemble, starting from the crystal as relaxed in r²SCAN", "program": "VASP 6.6.1", "settings": {"compare": "elements"}, "run_in": "BEEF-vdW", "as_run": ["Energies in BEEF-vdW, by VASP. Each spread is one standard deviation over its ensemble of functionals, with the structures and densities held.", "The crystal was relaxed again in BEEF-vdW, without spin, as its ground state had no moments, and its volume grew by 3.3%."], "by_quantity": ["formation energy: BEEF-vdW, with its ensemble's spread"], "in_general": "The crystal, its elements and competing phases are relaxed in BEEF-vdW, which has an ensemble of variants (Wellendorff et al., 2012). All variants are GGAs with the same dispersion, so their spread misses shared errors. Of our 124 nonmagnetic compounds, 65% had a measured enthalpy within one spread. BEEF-vdW's formation enthalpies averaged 0.18 eV per atom too shallow for insulators, 0.12 for carbides, nitrides and borides, and about right for intermetallics. VASP gives the energies, their parts, forces and stresses, and ASE makes the ensemble's members from the parts. Our own scripts step the structures to their minima, take differences between phases, and work out the members' spread and shares."}, "notes": ["Energies in BEEF-vdW, by VASP. Each spread is one standard deviation over its ensemble of functionals, with the structures and densities held.", "It wasn't set against any competing phase."], "values": {"formation_energy_in_BEEF-vdW_in_eV_per_atom": -0.616, "spread_of_the_formation_energy_over_BEEF-vdW's_ensemble_in_eV_per_atom": 0.041}, "structure": {"cell": {"a": 6.083}, "sites": [["Ni", "8c", 0.25, 0.25, 0.25], ["Zr", "4a", 0, 0, 0], ["Al", "4b", 0.5, 0.5, 0.5]], "relaxed_in": "r²SCAN", "starting_structure": "a calculated one from the Materials Project"}, "notes_on_the_results": {"notes": ["The crystal was relaxed again in BEEF-vdW, without spin, as its ground state had no moments, and its volume grew by 3.3%.", "Formation energy: −0.616 eV per atom, with a spread of 0.041, from ferromagnetic fcc Ni (space group Fm-3m), hcp Zr (space group P6_3/mmc) and fcc Al (space group Fm-3m)."], "on_the_method": {"uncertainty_of_the_calculation": {"formation energy": "0.04 eV per atom"}}}, "run_times": {"this_calculation": ["VASP, BEEF-vdW single point (4 atoms, 5×5×5 k-mesh, light settings): 22 s on 16 vCPUs (AMD EPYC).", "The learned potential PET-OMat, finite-difference Hessian to precondition DFT's relaxation, 2 runs (4 atoms): 8 s each on 4 vCPUs (Intel Xeon).", "VASP, BEEF-vdW relaxation, 2 runs (4 atoms, 3 steps): 39 s (7×7×7 k-mesh) and 2.7 min (12×12×12 k-mesh) on 16 vCPUs.", "VASP, BEEF-vdW single point with its error ensemble, 4 runs: from 16 s (1 atom, 19×19×19 k-mesh) to 55 s (4 atoms, 12×12×12 k-mesh) on 16 vCPUs (AMD EPYC), summing to 2.3 min.", "Together these used 97 vCPU-minutes."]}}